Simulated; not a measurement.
{"formula": "MgZnSe2", "space_group": "Pmc2_1", "property": "point defect", "of": {"defect": "Al on Mg's site"}, "method": {"name": "r²SCAN+rVV10 supercell at one k-point, searched from several starting structures in PBEsol, corrected for its size, and set against HSE06's band edges", "program": "VASP 6.6.1, with our DFT code for the band edges and the permittivity, and pydefect 0.10.1 for the correction"}, "notes": ["Charges from +1 to −1 were calculated, in a supercell of 48 atoms whose images lie 9.8 Å apart. There, at one mean-value k-point, away from Γ, VASP relaxed ten defect structures with PBEsol, and then, with r²SCAN+rVV10, the best at each charge that the defect held. A relaxation stops, often at its first step in the second functional, once it is predicted to gain under 4 meV more in the first or 8 meV in the second, and that gain is counted. One that runs out of steps may have up to 50 meV left. The size correction (after Kumagai and Oba) uses a static permittivity of 7.6 to 8.1 by axis.", "The remaining notes are on the crystal's structure and ground state.", "The gap in r²SCAN+rVV10 is typically 20 to 30% too narrow, by our tests."], "caution": "Some of these results are doubtful; see the notes after them.", "values": {"host_band_gap_eV": 3.0, "stable_charges": [1, 0], "transition_levels": [{"charges": "+1/0", "above_valence_band_eV": 2.96, "below_conduction_band_eV": 0.04, "kind": "shallow donor"}], "formation_energy_with_fermi_level_at_valence_band_top_eV": {"+1": -1.86, "0": 1.1, "-1": 4.49}, "formation_energy_with_fermi_level_in_mid_gap_eV": -0.36, "growth_for_these_energies": {"favours_the_defect": "most", "chemical_potentials_from_elements_at_0_K_eV": {"Al": -0.1, "Mg": -1.29}, "in_equilibrium_with": ["the phases into which the crystal would decompose, in its place", "elemental Zn", "solid MgSe from the Materials Project", "solid ZnSe from the Materials Project", "solid ZnAl₂Se₄ from the Materials Project"]}}, "structure": {"cell": {"a": 4.081, "b": 7.11, "c": 6.685}, "sites": [["Mg", "2a", 0, 0.1706, 0], ["Zn", "2b", 0.5, 0.3363, 0.4994], ["Se", "2a", 0, 0.1738, 0.3841], ["Se", "2b", 0.5, 0.3436, 0.8662]], "relaxed_in": "r²SCAN+rVV10", "starting_structure": "a calculated one from the Alexandria database"}, "ground_state": {"method": "r²SCAN+rVV10", "program": "our DFT code", "energy_above_hull_meV_per_atom": 27, "magnetic_order": "none"}, "notes_on_the_results": {"notes": ["Aligned by the mean electrostatic potential, HSE06's valence-band top lies 0.33 eV below r²SCAN+rVV10's, and its conduction-band bottom 0.18 eV above r²SCAN+rVV10's, whose gap is 2.49 eV with the supercell's settings. Unless it is said below, a deep level stays put while those edges move, so its depth changes by that edge's shift.", "The level (+1/0) is shallow: no deeper state of its electron was found by a search that began in PBEsol, and a hydrogen-like model with a calculated band mass of 0.18 free-electron masses binds it by roughly 0.04 eV. No negative state was found to be stable in the gap (though the crossing (+1/−1) lies only 0.17 eV inside the conduction band).", "At a charge of +1, it has 4 Se at 2.42 Å, where Mg had 4 Se at 2.56 Å.", "At a charge of −1 it or the atoms near it can rearrange, but the best such structure that was found misses being stable by 0.39 eV where it comes nearest: it has 3 Se at 2.50 to 2.59 Å, 1 Zn at 2.86 Å and 1 Mg at 2.89 Å, where Mg had 4 Se at 2.56 Å (of which 1 Se is now 3.90 Å away), and lies 1.6 Å off the site.", "These energies put the crystal 27 meV per atom above its competing phases of other formulas, which is within the functional's error, so it is taken as level with them, which narrows the chemical potentials' range or fixes them.", "With the Fermi level less than 1.86 eV above the valence-band top its energy is below zero, so it would form until it had pushed the Fermi level back.", "Only the nearest neighbours are listed, so longer bonds may be left out. HSE06 often makes so wide a gap too narrow, by a few tenths of an eV or, in the widest, by over 2 eV, so levels may lie further from one edge or both than is given, and one just inside the true gap may be missed. The edges' error also passes into the formation energies of charged states, and of those with a shallow or localised carrier.", "Another form of this crystal is 3 meV per atom lower, so this one may be unstable to a distortion that this supercell can't hold."], "on_the_method": {"known_error": "Twenty donors' levels were 0.15 eV from measured ones on average, but the seven deeper than 0.1 eV were 0.4 off and the worst 1.4; formation energies were 0.5 eV off for Schottky and Frenkel pairs, nearly all in halides, and a like calculation of neutral oxygen vacancies was 0.8 eV off."}}, "run_times": {"this_property": ["Our DFT code, r²SCAN single point, 2 runs (8 atoms): 7 s (54 k-points) and 10 s (192 k-points) on 4 vCPUs (AMD EPYC).", "Our DFT code, r²SCAN single point with band energies, 2 runs (8 atoms, 54 k-points): 8 s (bands at 4 k-points) and 16 s (bands at 78 k-points) on 4 vCPUs (AMD EPYC).", "Our DFT code, HSE06 single point (8 atoms, 54 k-points): 43 s on 16 vCPUs (Intel Xeon).", "Our DFT code, r²SCAN single point with band energies (8 atoms, 108 k-points, bands at 4 k-points): 7 s on 4 vCPUs (AMD EPYC).", "Our DFT code, r²SCAN DFPT Γ-point phonons, permittivity and Born charges with their ground state (8 atoms, 90 k-points, further k-points of its own for the field's response): 95 s on 16 vCPUs (Intel Xeon).", "pydefect, finite-size charge corrections, 12 runs: 2 to 3 s each on 4 vCPUs (AMD EPYC), summing to 25 s.", "Its runs, timed or not, include those on the perfect crystal, and any on an element, but not those behind its hull of competing phases."]}}